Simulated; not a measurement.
{"formula": "Ba2PdAs2", "space_group": "C2/m", "property": "relaxed structure and formation energy", "method": {"name": "r²SCAN+rVV10", "program": "dft"}, "notes": ["A learned potential took the relaxation's first steps, and DFT finished it. No distortion of lower symmetry was looked for, except any that an order of spins or orbitals brings, so the crystal may be unstable against one.", "The hull is built from a list of measured and predicted phases of these elements, in the same method. Most of those were relaxed by a learned potential and then loosely by DFT, which in a few left the potential's cell as it was.", "In our tests the cohesive energies of 22 transition metals missed by 0.4 eV per atom on average, and a compound carries its elements' errors in proportion.", "The states at the Fermi level are averaged over about 0.1 eV.", "A label such as Ba1 counts that element's sites, in the structure's order.", "The formation energy is relative to bcc Ba, fcc Pd (ferromagnetic in r²SCAN+rVV10, unlike the real metal; the moments lower that metal by about 10 meV per Pd atom) and grey As.", "Our list of phases has no other structure of this formula, so none was compared."], "values": {"formation_energy_eV_per_atom": -1.131, "energy_above_hull_meV_per_atom": 32, "cohesive_energy_eV_per_atom": 4.14, "band_gap_eV": 0.0, "states_at_fermi_level_per_eV_per_atom": 0.47, "unenhanced_sommerfeld_coefficient_mJ_per_K2_per_mol_of_atoms": 1.11, "density_g_per_cm3": 6.17, "volume_Å3_per_atom": 28.56, "magnetic_order": "none", "dimensions_of_bonding": 3, "is_polar": false, "nearest_neighbours_Å": {"Pd–As": 2.5, "Ba–As": 3.34}, "neighbours": {"Ba1": "6 As at 3.38 to 3.49 Å and 2 Pd at 3.40 Å [distorted BaAs₆ trigonal prism]", "Ba2": "7 As at 3.34 to 3.46 Å and 4 Pd (2 at 3.42, 1 at 3.45 and 1 at 3.54 Å)", "Pd": "3 As at 2.50 Å [PdAs₃ trigonal plane]", "As1": "2 Pd at 2.50 Å, 1 As at 2.53 Å and 6 Ba (1 at 3.42, 2 at 3.45 and 3 at 3.46 Å)", "As2": "1 Pd at 2.50 Å and 7 Ba at 3.34 to 3.49 Å"}, "shortest_distances_of_other_pairs_Å": {"Ba–Ba": 3.53}, "lowest_mixture_of_other_formulas": [{"formula": "BaPdAs", "space_group": "P-6m2", "share_of_atoms": 0.4, "formation_energy_eV_per_atom": -1.069, "structure_is_from": "the Materials Project"}, {"formula": "Ba5As4", "space_group": "Cmce", "share_of_atoms": 0.3, "formation_energy_eV_per_atom": -1.375, "structure_is_by_analogy": true}, {"formula": "Ba3Pd2As4", "space_group": "C2/m", "share_of_atoms": 0.3, "formation_energy_eV_per_atom": -1.08, "structure_is_from": "Alexandria"}], "energy_above_that_mixture_meV_per_atom": 32}, "structure": {"cell": {"a": 12.062, "b": 4.306, "c": 11.644, "beta": 109.15}, "sites": [["Ba", "4i", 0.0838, 0, 0.4012], ["Ba", "4i", 0.3031, 0, 0.8611], ["Pd", "4i", 0.4274, 0, 0.1818], ["As", "4i", 0.0395, 0, 0.9119], ["As", "4i", 0.3453, 0, 0.3532]], "relaxed_in": "r²SCAN+rVV10", "before_relaxation": {"source": "a calculated one from the Alexandria database", "space_group": "C2/m", "cell": {"a": 12.247, "b": 4.367, "c": 11.795, "beta": 109.32}, "sites": [["Ba", "4i", 0.085, 0, 0.4009], ["Ba", "4i", 0.3022, 0, 0.861], ["Pd", "4i", 0.4278, 0, 0.1815], ["As", "4i", 0.0376, 0, 0.9104], ["As", "4i", 0.3469, 0, 0.3528]]}}, "notes_on_the_results": {"notes": ["Through its 6 As, Ba1 shares faces with 2 Ba, edges with 9 Ba and 2 Pd, and corners with 10 Ba (Ba–As–Ba 137 to 161°) and 3 Pd. Through its 7 As, Ba2 shares faces with 4 Ba, edges with 7 Ba and 4 Pd, and corners with 10 Ba and 4 Pd. Through its 3 As, Pd shares edges with 6 Ba, and corners with 7 Ba and 2 Pd (Pd–As–Pd 119°).", "The relaxed crystal is itself among the listed phases, one from Alexandria.", "No lower state came from starting with parallel or opposed spins."], "on_the_method": {"known_error": "On compounds with a large volume per atom in our tests, it missed measured formation enthalpies by 0.06 eV per atom and volumes by 1.7% on average. Its competing phases and elements may have used any of our builds. Put on one zero, their energies agreed within 0.13 meV per atom in nine of ten, but about one magnetic run in fifty ended in another state."}}, "run_times": {"relaxation_and_ground_state": ["The learned potential PET-MAD, first guess at the structure, which DFT may not use (10 atoms): 9 s on 4 vCPUs (AMD EPYC).", "r²SCAN+rVV10 single point, 3 runs (10 atoms): from 15 s (128 k-points, light settings) to 18 s (36 k-points, spin-polarised) on 4 vCPUs (AMD EPYC), summing to 48 s.", "r²SCAN+rVV10 single point, 10 runs: from 7 s (10 atoms, 144 k-points, light settings) to 23 s (20 atoms, 64 k-points, spin-polarised, light settings) on 16 vCPUs (AMD EPYC), summing to 2.1 min.", "r²SCAN+rVV10 relaxation, 2 runs (10 atoms): 19 s (162 k-points, 5 steps) and 20 s (288 k-points, 4 steps) on 16 vCPUs (AMD EPYC).", "r²SCAN+rVV10 single point with band energies (10 atoms, 180 k-points, bands at 236 k-points): 27 s on 16 vCPUs (AMD EPYC).", "Together these used 56 vCPU-minutes."]}}